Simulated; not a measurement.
{"formula": "HoHO", "space_group": "F-43m", "property": "Seebeck coefficient against doping and temperature", "of": {"carriers": "electrons"}, "method": {"name": "Boltzmann equation at a constant relaxation time, on r²SCAN's bands with spin–orbit coupling", "program": "VASP 6.6.1 and BoltzTraP2 26.3.1", "known_error": "In our only tests with gaps over 1 eV in r²SCAN, on three oxides and TiCoSb, whose gaps reach 2.2 eV, it fell short of all 14 measured coefficients, typically by a third."}, "notes": ["The bands are VASP's, with its own PAW files, since our DFT code can't give spin–orbit coupling with the PAW files that we made to hold 4f in the core. So their gap without the coupling can differ from the ground state's.", "BoltzTraP2 interpolated the bands from 353 k-points that symmetry leaves distinct, and misses further points near the edges by about 1 meV.", "Each mass is that of one parabolic band with as many electrons and the same conductivity or Seebeck coefficient.", "While one sign of carrier conducts, the coefficient depends on how the relaxation time changes with energy, and not on its length. The second set of values has scattering in proportion to the density of states, which in doped crystals missed measurements by more, nearly always falling short, and sometimes had the wrong sign.", "Doping only moves the Fermi level in the static crystal's bands, which is crude at 10²¹ per cm³. Phonon drag and polarons are left out, and whether the crystal can be so doped or so heated isn't calculated.", "The remaining notes are on the crystal's structure and ground state.", "Ho is calculated as trivalent, with its 4f electrons held in the core, so their moment and levels are left out. Its PAW file is pslibrary's, regenerated with an added f projector that was set by agreement with VASP.", "The gap in r²SCAN is usually too narrow, but the 4f levels that are left out, above all Pr's and Tb's, can really lie inside a wide gap, and make the real one narrower still."], "caution": "Some of these results are doubtful; see the notes after them.", "values": {"net_doping_per_cm3": [1e+18, 1e+19, 1e+20, 1e+21], "seebeck_coefficient_microvolt_per_K": {"300 K": [-600, -402, -212, -74], "600 K": [-702, -504, -310, -144], "900 K": [-775, -576, -380, -202]}, "seebeck_coefficient_with_scattering_by_density_of_states_microvolt_per_K": {"300 K": [-546, -349, -164, -27], "600 K": [-633, -435, -240, -67], "900 K": [-689, -491, -294, -111]}, "conductivity_over_relaxation_time_1e18_per_ohm_m_s": {"300 K": [0.044, 0.44, 4.4, 39], "600 K": [0.04, 0.4, 4.0, 36], "900 K": [0.034, 0.34, 3.4, 31]}, "fermi_level_above_the_conduction_band_bottom_eV": {"300 K": [-0.12, -0.06, 0.01, 0.14], "600 K": [-0.29, -0.17, -0.05, 0.12], "900 K": [-0.5, -0.32, -0.14, 0.07]}, "conductivity_mass_in_electron_masses": {"300 K": [0.64, 0.64, 0.65, 0.72], "600 K": [0.7, 0.7, 0.71, 0.79], "900 K": [0.82, 0.82, 0.83, 0.91]}, "seebeck_mass_in_electron_masses": {"300 K": [2.3, 2.3, 2.3, 2.5], "600 K": [2.5, 2.5, 2.6, 2.9], "900 K": [2.9, 2.9, 3.0, 3.3]}, "highest_power_factor_over_relaxation_time_1e10_W_per_m_K2_s": {"300 K": 23, "600 K": 74, "900 K": 130}, "doping_at_that_power_factor_per_cm3": {"300 K": 3e+20, "600 K": 1e+21, "900 K": 1e+21}, "seebeck_coefficient_at_that_power_factor_microvolt_per_K": {"300 K": -128, "600 K": -144, "900 K": -202}, "gap_of_these_bands_eV": 4.2}, "structure": {"cell": {"a": 5.232}, "sites": [["Ho", "4a", 0, 0, 0], ["O", "4c", 0.25, 0.25, 0.25], ["H", "4d", 0.75, 0.75, 0.75]], "relaxed_in": "r²SCAN", "starting_structure": "a calculated one from the Open Quantum Materials Database"}, "ground_state": {"method": "r²SCAN", "program": "our DFT code", "energy_above_hull_meV_per_atom": 0, "magnetic_order_without_4f_moments": "none"}, "notes_on_the_results": {"notes": ["The bands have a gap of 4.20 eV, against a gap of 4.21 eV without spin–orbit coupling. The 4f electrons of Ho are held in the core. That leaves out their moments, which would scatter the carriers, and their levels, which may lie in the gap and trap them.", "Within 0.3 eV of their bottom, the conduction bands have minima at a point near k = (0.51, 0, 0) (6 valleys) and at W (6 valleys, in one spin–orbit branch, 0.18 eV higher). Here k is in the reciprocal axes of the conventional cell. Valleys with a barrier of under 15 meV between them count as one. Where the coupling parts the spins, a valley that is named for a point may lie beside it.", "The highest power factor is sought among the dopings of 10¹⁷ to 10²¹ per cm³ that give the coefficient the carriers' own sign, and leave the Fermi level within 0.5 eV of the gap. At 600 and 900 K it is still rising at one of those limits."]}, "run_times": {"this_property": ["VASP, r²SCAN single point, 2 runs (3 atoms): 7 s (5×5×5 k-mesh, light settings) and 16 s (8×8×8 k-mesh) on 4 vCPUs (AMD EPYC).", "VASP, r²SCAN single point with band energies (3 atoms, 6×6×6 k-mesh, bands at 94 k-points): 39 s on 4 vCPUs (AMD EPYC).", "VASP, r²SCAN+SOC single point with band energies, 3 runs (3 atoms, 6×6×6 k-mesh): from 1.9 min (bands at 45 k-points) to 3.4 min (bands at 183 k-points) on 4 vCPUs (AMD EPYC), summing to 8.5 min.", "BoltzTraP2, band interpolation and Boltzmann transport (3 atoms, 4 bands, 353 irreducible k-points): 11 s on 4 vCPUs (AMD EPYC).", "BoltzTraP2, band interpolation and search for valleys (3 atoms, 4 bands, 353 irreducible k-points): 7 s on 4 vCPUs (AMD EPYC).", "Together these used 39 vCPU-minutes."]}}